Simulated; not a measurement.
{"formula": "NiMn2Se4", "space_group": "C2/m", "property": "band gap", "method": {"name": "HSE06, without phonons or spin–orbit coupling", "program": "dft", "known_error": "In our tests HSE06 and r²SCAN disagreed on which magnets are half-metals, as on Co₂MnSi and Co₂FeSi, and we have no test of one spin's gap against measurement."}, "notes": ["HSE06 exaggerates a metal's splitting of the spins, and can make a half-metal of one that really has no such gap, or no moments.", "The calculation keeps the crystal's symmetry, so it could miss a gap that needs orbitals or charges to order, or atoms to pair.", "The remaining notes are on the crystal's structure and ground state.", "Without a U, r²SCAN can turn an insulating sulfide or selenide with moments into a metal, as r²SCAN did GaV₄S₈ in our tests, though most such metals had no gap in HSE06 either.", "r²SCAN can give a metal moments that are too large, or that the real one lacks, and can choose the wrong order."], "caution": "The crystal's structure or ground state is in some doubt; see the notes after the results.", "structure": {"cell": {"a": 12.894, "b": 3.668, "c": 6.366, "beta": 117.73}, "sites": [["Ni", "2a", 0, 0, 0], ["Mn", "4i", 0.2603, 0, 0.2777], ["Se", "4i", 0.1146, 0, 0.4474], ["Se", "4i", 0.3709, 0, 0.0267]], "relaxed_in": "r²SCAN", "starting_structure": "a calculated one from the Alexandria database"}, "values": {"band_gap_eV": 0.0, "gap_of_one_spin_eV": 2.0}, "ground_state": {"method": "r²SCAN", "program": "dft", "energy_above_hull_meV_per_atom": 33, "band_gap_eV": 0.0, "magnetic_order": "ferrimagnetic"}, "notes_on_the_results": {"notes": ["It is a half-metal in HSE06: the minority spin has a gap of 2.00 eV, with the Fermi level about 0.1 eV above the gap's lower edge.", "In r²SCAN it isn't a half-metal.", "The remaining notes are on the crystal's structure and ground state.", "Another structure of this formula, one from Alexandria in space group Fd-3m, lies 18 meV per atom below the crystal."]}, "run_times": {"this_property": ["HSE06 single point with band energies, 2 runs (7 atoms, 135 k-points, bands at 15 k-points, spin-polarised): 48 to 54 s each on 16 vCPUs (AMD EPYC).", "PBEsol+U single point, 2 runs (7 atoms, 30 k-points, spin-polarised): 7 s each on 4 vCPUs (Intel Xeon).", "PBEsol+U search for the lowest filling of the orbitals (7 atoms, 30 k-points, spin-polarised, light settings): 8 s on 4 vCPUs (Intel Xeon).", "Together these used 29 vCPU-minutes."]}}